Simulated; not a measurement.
{"formula": "Na2TlLaI6", "space_group": "R3", "property": "relaxed structure and formation energy", "method": {"name": "r²SCAN+rVV10", "program": "our DFT code"}, "notes": ["A learned potential took the relaxation's first steps, and DFT finished it. No distortion of lower symmetry was looked for, except any that an order of spins or orbitals brings, so the crystal may be unstable against one.", "The values with spin–orbit coupling rest on a further run, with no atom moved. All the others leave it out. In our tests on six compounds, our DFT code and VASP differed by 0.01 eV per atom on average in the coupling's effect on the formation energy.", "The hull is built from a list of measured and predicted phases of these elements, in the same method. Most of those were relaxed by a learned potential and then loosely by DFT, which in a few left the potential's cell as it was.", "Without spin–orbit coupling, which lowers free atoms of Tl, Pb, Bi and Po, the cohesive energy is too high.", "A label such as Na1 counts that element's sites, in the structure's order.", "Our list of phases has no other structure of this formula, so none was compared.", "Without spin–orbit coupling, the gap in r²SCAN+rVV10 of a halide of Tl or Pb is typically about 10% too narrow.", "With spin–orbit coupling a gap in r²SCAN+rVV10 is usually too narrow, so it needn't be nearer the real one than the gap without."], "structure": {"cell": {"a": 8.076, "c": 22.158}, "sites": [["Na", "3a", 0, 0, 0], ["Na", "3a", 0, 0, 0.4888], ["Tl", "3a", 0, 0, 0.1897], ["La", "3a", 0, 0, 0.6765], ["I", "9b", 0.0069, 0.341, 0.7497], ["I", "9b", 0.0091, 0.6209, 0.2516]], "relaxed_in": "r²SCAN+rVV10", "before_relaxation": {"source": "a calculated one from the Alexandria database", "space_group": "R3", "cell": {"a": 8.248, "c": 22.682}, "sites": [["Na", "3a", 0, 0, 0], ["Na", "3a", 0, 0, 0.4898], ["Tl", "3a", 0, 0, 0.1904], ["La", "3a", 0, 0, 0.6789], ["I", "9b", 0.0102, 0.3367, 0.751], ["I", "9b", 0.0181, 0.6297, 0.2557]]}}, "values": {"formation_energy_eV_per_atom": -1.394, "energy_above_hull_meV_per_atom": 58, "cohesive_energy_eV_per_atom": 3.15, "band_gap_eV": 3.16, "gap_is_direct": true, "least_direct_gap_eV": 3.16, "density_g_per_cm3": 4.58, "volume_Å3_per_atom": 41.72, "magnetic_order": "none", "formation_energy_with_spin_orbit_eV_per_atom": -1.364, "band_gap_with_spin_orbit_eV": 2.93, "least_direct_gap_with_spin_orbit_eV": 2.94, "dimensions_of_bonding": 3, "is_polar": true, "nearest_neighbours_Å": {"Na–I": 3.15, "La–I": 3.17, "Tl–I": 3.39}, "neighbours": {"Na1": "6 I (3 at 3.15 and 3 at 3.21 Å) [NaI₆ octahedron, angles 85 to 95°]", "Na2": "6 I (3 at 3.16 and 3 at 3.25 Å) [NaI₆ octahedron, angles 82 to 96°]", "Tl": "6 I (3 at 3.39 and 3 at 3.54 Å) [TlI₆ octahedron, angles 80 to 105°]", "La": "6 I (3 at 3.17 and 3 at 3.18 Å) [LaI₆ octahedron, angles 84 to 96°]", "I1": "2 Na at 3.16 and 3.21 Å, 1 La at 3.17 Å and 1 Tl at 3.54 Å", "I2": "2 Na at 3.15 and 3.25 Å, 1 La at 3.18 Å and 1 Tl at 3.39 Å"}, "lowest_mixture_of_other_formulas": [{"formula": "NaI", "space_group": "Fm-3m", "share_of_atoms": 0.4, "formation_energy_eV_per_atom": -1.472, "structure_is_from": "the Materials Project"}, {"formula": "Tl2LaI5", "space_group": "Pnma", "share_of_atoms": 0.4, "formation_energy_eV_per_atom": -1.273, "structure_is_from": "Alexandria"}, {"formula": "LaI3", "space_group": "Cmcm", "share_of_atoms": 0.2, "formation_energy_eV_per_atom": -1.773, "structure_is_from": "the Materials Project"}], "energy_above_that_mixture_meV_per_atom": 58}, "notes_on_the_results": {"notes": ["Through its 6 I, Na1 shares a face with 1 Tl, edges with 3 La, and corners with 6 Na (Na–I–Na 131 to 145°) and 3 Tl. Through its 6 I, Na2 shares a face with 1 La, edges with 3 Tl, and corners with 6 Na (Na–I–Na 131 to 145°) and 3 La. Through its 6 I, Tl shares a face with 1 Na, edges with 3 Na, and corners with 3 Na and 6 La. Through its 6 I, La shares a face with 1 Na, edges with 3 Na, and corners with 3 Na and 6 Tl.", "The formation energy is relative to bcc Na, hcp Tl, double hcp La and solid I₂.", "No moments survive from a start with parallel spins.", "The band gap is direct, at a point near k = (0.24, −0.06, 0.01). The conduction bands are as low at the zone-boundary point k = (0.5, 0, 0.5), to within 0.01 eV. Here k is in the reciprocal axes of the conventional cell."], "on_the_method": {"known_error": "On compounds with a large volume per atom in our tests, it missed measured formation enthalpies by 0.06 eV per atom and volumes by 1.7% on average. Its competing phases and elements may have used any of our builds. Put on one zero, their energies agreed within 0.13 meV per atom in nine of ten, but about one magnetic run in fifty ended in another state."}}, "run_times": {"relaxation_and_ground_state": ["The learned potential PET-MAD, first guess at the structure, which DFT may not use (10 atoms): 14 s on 4 vCPUs (Intel Xeon).", "Our DFT code, r²SCAN+rVV10 single point, 2 runs (10 atoms): 10 s (16 k-points) and 21 s (25 k-points, spin-polarised) on 4 vCPUs (Intel Xeon).", "Our DFT code, r²SCAN+rVV10 relaxation (10 atoms, 25 k-points, 7 steps): 30 s on 4 vCPUs (Intel Xeon).", "Our DFT code, r²SCAN+rVV10 relaxation (10 atoms, 100 k-points, 2 steps): 5 s on 16 vCPUs (AMD EPYC).", "Our DFT code, r²SCAN+rVV10 single point with band energies, 2 runs (10 atoms, 25 k-points): 8 s (bands at 45 k-points) and 19 s (bands at 53 k-points) on 16 vCPUs.", "Our DFT code, r²SCAN+rVV10 single point with band energies (10 atoms, 25 k-points, bands at 30 k-points): 36 s on 4 vCPUs (Intel Xeon).", "Our DFT code, r²SCAN+rVV10+SOC single point with band energies, 2 runs (10 atoms, 16 k-points): 18 s (with a search for the band edges over many further k-points) and 37 s (bands at 11 k-points) on 16 vCPUs (Intel Xeon).", "Together these used 31 vCPU-minutes."]}}